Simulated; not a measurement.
{"formula": "Sc3Zr3RuBi2", "space_group": "P-62m", "property": "Bader charges", "method": {"name": "r²SCAN, with Bader's analysis of the density", "program": "our DFT code", "known_error": "In our tests on over 100 crystals, our DFT code's and VASP's mean charges of an element differed by 0.01 e in the median, and by about 0.3 e at most, in perchlorates, where our DFT code's match a calculation with all the electrons."}, "notes": ["A Bader charge is not an oxidation state: in a salt it's usually smaller, and in an alloy it also counts how the atoms share the space.", "Our own script averages the atoms' charges, and gives any maximum of the density on a bond between two like atoms of a non-metal or metalloid to those atoms.", "Electrons between the atoms, as in an electride, count as an atom's unless the density has a maximum there.", "The values leave out spin–orbit coupling."], "caution": "The crystal's structure or ground state is in some doubt; see the notes after the results.", "values": {"mean_charges_e": {"Sc": 1.37, "Zr": 0.9, "Ru": -3.03, "Bi": -1.88}, "mean_basin_volumes_Å3": {"Sc": 13.6, "Zr": 20.0, "Ru": 32.0, "Bi": 37.7}}, "structure": {"cell": {"a": 7.946, "c": 3.808}, "sites": [["Sc", "3f", 0.3917, 0, 0], ["Zr", "3g", 0.7617, 0, 0.5], ["Ru", "1a", 0, 0, 0], ["Bi", "2d", "1/3", "2/3", 0.5]], "relaxed_in": "r²SCAN", "starting_structure": "a calculated one from the Open Quantum Materials Database"}, "ground_state": {"method": "r²SCAN", "program": "our DFT code", "energy_above_hull_meV_per_atom": 79, "magnetic_order": "ferromagnetic", "kind_of_order_is_decided_in_this_method": false}, "notes_on_the_results": {"notes": ["The remaining notes are on the crystal's structure and ground state.", "The magnetic order is undecided, since the lowest states are too close to rank with confidence. DFT often gives a metal weak moments that the real one lacks, so this one's may not be real."]}, "run_times": {"this_property": ["Our DFT code, r²SCAN single point with Bader charges (9 atoms, 637 k-points, spin-polarised): 34 s on 16 vCPUs (AMD EPYC)."]}}